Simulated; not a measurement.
{"formula": "GaCrS3", "space_group": "Pnma", "property": "altermagnetism and spin splitting", "method": {"name": "r²SCAN", "program": "dft", "known_error": "Its classing of a given order agreed with a second analysis for all 137 antiferromagnets in our tests, and r²SCAN overstated the largest splitting by 40% in the one metal that we set against photoemission (Yang et al., arXiv:2405.12575)."}, "notes": ["A mean splitting is over a k-mesh with points where symmetry allows no splitting, which in our tests made it typically 5% too low, and can hide most of a small one.", "The remaining notes are on the crystal's structure and ground state.", "r²SCAN can choose the wrong magnetic order, or give one to a crystal that really has none."], "caution": "The crystal's structure or ground state is in some doubt; see the notes after the results.", "structure": {"cell": {"a": 9.783, "b": 3.586, "c": 11.881}, "sites": [["Ga", "4c", 0.2345, 0.25, 0.2042], ["Cr", "4c", 0.404, 0.25, 0.8903], ["S", "4c", 0.2615, 0.25, 0.3932], ["S", "4c", 0.4065, 0.25, 0.683], ["S", "4c", 0.4266, 0.25, 0.0953]], "relaxed_in": "r²SCAN", "starting_structure": "a calculated one from the Open Quantum Materials Database"}, "values": {"is_altermagnet": true, "largest_spin_moment_within_a_sphere_μB": 2.78, "wave_type": "d", "mean_splitting_in_the_top_1_eV_of_filled_states_eV": 0.011, "mean_splitting_in_the_bottom_1_eV_of_empty_states_eV": 0.009, "largest_splitting_in_those_filled_states_eV": 0.124, "is_clearly_below_other_sorts_of_order": true, "best_other_order_less_best_altermagnet_meV_per_magnetic_atom": 2.8}, "ground_state": {"method": "r²SCAN", "program": "dft", "energy_above_hull_meV_per_atom": 0, "magnetic_order": "antiferromagnetic"}, "notes_on_the_results": {"notes": ["In the calculated order, spins are parallel out to 3.68 Å, and opposed in all of the Cr–Cr pairs at 5.92 Å and in none at 6.27 Å. The real crystal's pattern can be another.", "It is an altermagnet, of d-wave type. No translation or inversion takes one spin's atoms to the other's, but a twofold screw rotation does. So the two spins' bands are split, with a sign that changes across two surfaces through Γ. Of the orders that were searched, the best that isn't an altermagnet lies 2.8 meV per Cr higher. That compares the best order of each sort on the structure and k-points of the search's rougher runs, and so leaves out what each gains by relaxing. The two oppose about the same shares of the near pairs of spins, so a list of orders by those shares may show them as one. An order that alternates from cell to cell is no altermagnet. For each of the 7 distinct ways to double the cell, the one that is most like this order was also run, with no atom moved from this order's own relaxed structure. The lowest of those, which alternates across the (001) planes, lies 2.8 meV per Cr higher. The energy that is given for the best other order counts the lowest of the doubled cells too.", "The splittings leave out spin–orbit coupling, and are between each band and the same band of the other spin at its k-point. The largest splitting found in the top 1 eV of the filled states is 0.12 eV, between −0.53 and −0.41 eV from the valence top, at a point near k = (0.17, 0.02, 0.17). Bands are paired in order of energy, which understates a splitting where they cross. Here k is in the reciprocal axes of the conventional cell.", "The remaining notes are on the crystal's structure and ground state.", "Without a U, the gap in r²SCAN of a compound with moments on an open d shell can be several times too narrow."]}, "run_times": {"this_property": ["r²SCAN single point, 8 runs (spin-polarised): from 13 s (20 atoms, 48 k-points) to 26 s (40 atoms, 24 k-points) on 16 vCPUs (AMD EPYC), summing to 2.9 min."]}}